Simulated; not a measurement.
{"formula": "WMo3Te2Se6", "space_group": "P-6m2", "property": "effective masses", "method": {"name": "r²SCAN+rVV10 without spin–orbit coupling or phonons, as the bare bands' conductivity masses, averaged over each edge's carriers at 300 K", "program": "The DFT code and BoltzTraP2 26.3.1", "known_error": "In our tests against HSE06 with spin–orbit coupling, r²SCAN's mean masses were 8% off for the electrons of 12 semiconductors and 13% off for the holes of nine, which were mostly too light."}, "notes": ["A carrier's mass is the harmonic mean over directions.", "The distance to the next band is the least at one k-point, among the states within 0.1 eV of the edge.", "Spin–orbit coupling on its heavy atoms can change the masses markedly.", "Values are capped at 50 mₑ. A heavier mass is only rough, and the interpolation's noise can make it far too light.", "The remaining notes are on the crystal's structure and ground state.", "Without spin–orbit coupling, a narrow gap in r²SCAN+rVV10 of a compound of Sb, Te, Hg or Tl can be too wide as well as too narrow."], "caution": "The crystal's structure or ground state is in some doubt; see the notes after the results.", "values": {"electron_mass_mₑ": 0.77, "electron_masses_by_direction_mₑ": {"in the ab plane": 0.51, "along c": "over 50"}, "electron_density_of_states_mass_mₑ": 2.1, "effective_density_of_conduction_states_at_300_K_per_cm3": 7.8e+19, "conduction_bottom_at": "K", "distance_to_the_next_conduction_band_eV": 0.0, "hole_mass_mₑ": 0.96, "hole_masses_by_direction_mₑ": {"in the ab plane": 0.64, "along c": "over 50"}, "hole_density_of_states_mass_mₑ": 2.4, "effective_density_of_valence_states_at_300_K_per_cm3": 9.5e+19, "valence_top_at": "M", "distance_to_the_next_valence_band_eV": 1.09}, "structure": {"cell": {"a": 3.358, "c": 26.789}, "sites": [["W", "1a", 0, 0, 0], ["Mo", "1b", 0, 0, 0.5], ["Mo", "2h", "1/3", "2/3", 0.2431], ["Te", "2h", "1/3", "2/3", 0.4303], ["Se", "2g", 0, 0, 0.1819], ["Se", "2g", 0, 0, 0.3043], ["Se", "2h", "1/3", "2/3", 0.0614]], "relaxed_in": "r²SCAN+rVV10", "starting_structure": "a calculated one from the Alexandria database"}, "ground_state": {"method": "r²SCAN+rVV10", "program": "dft", "energy_above_hull_meV_per_atom": 24, "magnetic_order": "none"}, "notes_on_the_results": {"notes": ["Electrons, whose edge lies at K: 0.51 mₑ in the ab plane and 80 along c, with a harmonic mean of 0.77. Their density-of-states mass, with all bands and valleys, is 2.12 mₑ. Two bands meet at the edge, to within 5 meV.", "Holes, whose edge lies at M: 0.64 mₑ in the ab plane and over 100000 along c, with a harmonic mean of 0.96. Their density-of-states mass, with all bands and valleys, is 2.44 mₑ. At the edge's own wavevector, the next band lies 1.09 eV lower. Among the states within 0.1 eV of the edge, that vertical distance is no smaller.", "The remaining notes are on the crystal's structure and ground state.", "The crystal's relaxation began in space group P3m1 with 12 atoms in the primitive cell, and ended within 0.03 Å of the higher symmetry of space group P-6m2.", "Learned potentials relaxed some other structures of this formula and put them higher, and DFT didn't calculate them, so one may still be lower."]}, "run_times": {"this_property": ["r²SCAN+rVV10 single point with band energies, 5 runs (12 atoms, 162 k-points): from 12 s (bands at 70 k-points) to 46 s (bands at 320 k-points) on 16 vCPUs, summing to 2.2 min.", "r²SCAN+rVV10 single point with band energies (12 atoms, 162 k-points, bands at 1 k-point): 17 s on 4 vCPUs (AMD EPYC).", "BoltzTraP2, band interpolation and Boltzmann transport (12 atoms, 6 bands, 188 irreducible k-points): 6 s on 4 vCPUs (AMD EPYC).", "Together these used 36 vCPU-minutes."]}}